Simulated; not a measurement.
{"formula": "SrCa5S6", "space_group": "C2/m", "property": "relaxed structure and formation energy", "method": {"name": "r²SCAN", "program": "dft", "known_error": "On compounds other than oxides and halides in our tests, it missed measured formation enthalpies by 0.06 eV per atom and volumes by 1.6% on average. Its competing phases and elements may have used one too. Put on one zero, their energies agreed within 0.13 meV per atom in nine of ten, but about one magnetic run in fifty ended in another state."}, "notes": ["A learned potential took the relaxation's first steps, and DFT finished it. No distortion of lower symmetry was looked for, except any that an order of spins or orbitals brings, so the crystal may be unstable against one.", "The hull is built from a list of measured and predicted phases of these elements, in the same method. Most of those were relaxed by a learned potential and then loosely by DFT, which in a few left the potential's cell as it was.", "A label such as Ca1 counts that element's sites, in the structure's order.", "The formation energy is relative to fcc Sr (ferromagnetic in r²SCAN, unlike the real metal; the moments lower that metal by about 8 meV per Sr atom), fcc Ca and orthorhombic S₈.", "Our list of phases has no other structure of this formula, so none was compared.", "The gap in r²SCAN is typically 20 to 30% too narrow, by our tests."], "values": {"formation_energy_eV_per_atom": -2.451, "energy_above_hull_meV_per_atom": 10, "cohesive_energy_eV_per_atom": 4.95, "band_gap_eV": 2.82, "gap_is_direct": false, "least_direct_gap_eV": 3.4, "density_g_per_cm3": 2.79, "volume_Å3_per_atom": 23.86, "magnetic_order": "none", "dimensions_of_bonding": 3, "is_polar": false, "nearest_neighbours_Å": {"Ca–S": 2.81, "Sr–S": 2.94}, "neighbours": {"Sr": "6 S at 2.94 Å [SrS₆ octahedron]", "Ca1": "6 S (2 at 2.81 and 4 at 2.89 Å) [CaS₆ octahedron]", "Ca2": "6 S (4 at 2.87 and 2 at 2.88 Å) [CaS₆ octahedron]", "Ca3": "6 S (2 at 2.82, 2 at 2.88 and 2 at 2.89 Å) [CaS₆ octahedron]", "S1": "5 Ca (1 at 2.81 and 4 at 2.88 Å) and 1 Sr at 2.94 Å", "S2": "5 Ca (1 at 2.82, 2 at 2.87 and 2 at 2.89 Å) and 1 Sr at 2.94 Å"}, "lowest_mixture_of_other_formulas": [{"formula": "CaS", "space_group": "Fm-3m", "share_of_atoms": 0.833, "formation_energy_eV_per_atom": -2.461, "structure_is_from": "the Materials Project"}, {"formula": "SrS", "space_group": "Fm-3m", "share_of_atoms": 0.167, "formation_energy_eV_per_atom": -2.464, "structure_is_from": "the Materials Project"}], "energy_above_that_mixture_meV_per_atom": 10}, "structure": {"cell": {"a": 7.053, "b": 12.215, "c": 7.05, "beta": 109.49}, "sites": [["Sr", "2a", 0, 0, 0], ["Ca", "2d", 0, 0.5, 0.5], ["Ca", "4g", 0, 0.3331, 0], ["Ca", "4h", 0, 0.1664, 0.5], ["S", "4i", 0.2561, 0, 0.7447], ["S", "8j", 0.2446, 0.3294, 0.746]], "relaxed_in": "r²SCAN", "before_relaxation": {"source": "a calculated one from the Alexandria database", "space_group": "C2/m", "cell": {"a": 7.078, "b": 12.257, "c": 7.074, "beta": 109.48}, "sites": [["Sr", "2a", 0, 0, 0], ["Ca", "2d", 0, 0.5, 0.5], ["Ca", "4g", 0, 0.333, 0], ["Ca", "4h", 0, 0.1664, 0.5], ["S", "4i", 0.2562, 0, 0.7447], ["S", "8j", 0.2446, 0.3294, 0.7459]]}}, "notes_on_the_results": {"notes": ["Through its 6 S, Sr shares edges with 12 Ca, and corners with 6 Ca. Through their 6 S, Ca1 and Ca3 each share edges with 2 Sr and 10 Ca, and corners with 2 Sr and 4 Ca (Ca–S–Ca 177 to 178°). Through its 6 S, Ca2 shares edges with 3 Sr and 9 Ca, and corners with 6 Ca (Ca–S–Ca 177 to 178°).", "The relaxed crystal is itself among the listed phases, one from Alexandria.", "No moments survive from a start with parallel spins.", "The band gap is indirect, from Γ to the zone-boundary point k = (0, 1, 0). The least direct gap lies at a point near k = (0, 0.85, 0). Here k is in the reciprocal axes of the conventional cell."]}, "run_times": {"relaxation_and_ground_state": ["The learned potential PET-MAD, first guess at the structure, which DFT may not use (12 atoms): 14 s on 4 vCPUs (AMD EPYC).", "r²SCAN single point, 2 runs (12 atoms): 15 s (36 k-points, spin-polarised) and 24 s (135 k-points) on 4 vCPUs (AMD EPYC).", "r²SCAN relaxation (12 atoms, 36 k-points, 4 steps): 17 s on 4 vCPUs (AMD EPYC).", "r²SCAN single point with band energies (12 atoms, 36 k-points, bands at 65 k-points): 8 s on 16 vCPUs (AMD EPYC).", "r²SCAN single point with band energies, 2 runs (12 atoms, 36 k-points): 13 s (bands at 18 k-points) and 15 s (bands at 30 k-points) on 4 vCPUs (AMD EPYC).", "Together these used 8.7 vCPU-minutes."]}}